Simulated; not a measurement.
{"formula": "Al2SbAs", "space_group": "P-4m2", "property": "a dopant's or impurity's charge states, levels and formation energy", "of": {"defect": "Cl on As's site"}, "series": ["Guests on As's site in Al2SbAs (P-4m2)", "Cl on As's site in different crystals"], "results": {"r²SCAN+rVV10": {"method": {"name": "r²SCAN+rVV10 supercell at one k-point, searched from several starting structures in PBEsol, corrected for its size, and set against HSE06's band edges, with the energies of the states that are stable or nearly so from a larger supercell of 96 atoms at four k-points", "program": "VASP 6.6.1 for the supercells and the alignment of the band edges, and our DFT code for the host's permittivities, gap in HSE06 and competing phases, with our own scripts for the search, the relaxations and the size correction", "known_error": "As it's run here, against 16 measured levels of s and p elements on a site (12 in Si or Ge), this method was 0.09 eV off on average, or 7% of the gap (34% at worst), where guessing mid-gap is 31% off. That passed our mark. It gave no value for 2 more. The tests of the method as it's run here weren't blind: the calculation, and our rules for which values count, were refined after results on those cases had been seen, though nothing was fitted to them. Formation energies were checked only for 8 interstitial 3d metals in Si, and were 0.43 eV (16%) from measured ones on average, and mostly too low.", "formation_energies": "They are VASP's, all lowered by 0.09 eV, which is our DFT code's difference from it on single points at a charge of +2, each with its own elements. That is because VASP's PAW files here are lighter."}, "values": {"host_band_gap_in_HSE06_eV": 1.33, "stable_charges": [2, 0], "transition_levels": [{"charges": "+2/0", "above_valence_band_eV": 0.73, "below_conduction_band_eV": 0.6}], "formation_energy_with_fermi_level_at_valence_band_top_eV": {"+2": 0.69, "0": 2.15, "-1": 4.15, "-2": 5.81}, "formation_energy_with_fermi_level_in_mid_gap_eV": 2.02, "growth_for_these_energies": {"favours_the_defect": "most", "chemical_potentials_from_elements_at_0_K_eV": {"Cl": -2.47, "As": -1.22}, "in_equilibrium_with": ["the phases into which the crystal would decompose, in its place", "elemental Al", "solid AlAs from the Materials Project", "solid AlCl₃ from the Materials Project"]}}, "bader_charges": {"method": "Bader's partition of r²SCAN+rVV10's density in our DFT code, on VASP's structures and spins, in units of e. They are usually much smaller than formal charges.", "by_the_cell's_charge": {"+2": {"atom_that_it_replaces": -2.06, "nearest_neighbours": [{"element": "Al", "count": 2, "mean_charge": 2.03, "in_the_perfect_crystal": 1.99}]}, "0": {"guest": -0.96, "atom_that_it_replaces": -2.06, "nearest_neighbours": [{"element": "Al", "count": 2, "mean_charge": 2.02, "in_the_perfect_crystal": 1.99}]}}}, "second_code": {"method": "Our DFT code repeated the stable states in r²SCAN+rVV10 as single points on VASP's structures and spins, with its own PAW files and its own energies of the elements. It then searched each for a lower electronic state, with the spin free and the atoms held. The structures, the band edges, any change in a larger supercell and any hydrogen-like estimate are taken from the first calculation, so those aren't checked.", "levels_above_valence_band": {"(+2/0)": {"VASP_eV": 0.73, "dft_eV": 0.77, "difference_as_percent_of_the_gap": 2.5}}, "formation_energy_from_the_elements_in_mid_gap": {"VASP_eV": 0.85, "dft_eV": 0.76, "difference_as_percent": -10.6}, "search_by_charge": {"+2": "It found no state more than 0.05 eV lower.", "0": "It found no state more than 0.05 eV lower."}}, "g0w0": {"method": "Our DFT code ran G₀W₀ from r²SCAN, without spin–orbit coupling, on the host's own cell, with a k-mesh of 4×4×3, and on the defect's closed shells, with the supercell's 48 sites and one k-point. A closed shell's quasiparticle gives the level with the atoms held, and our own code corrects that for the cell's size, taking its charge as a point. VASP's energy of the relaxation that follows is added where an electron leaves, and subtracted where one arrives. A level that takes several electrons at once is the mean of its steps. These levels weren't converged in the cell's size or checked against measurements, and a d or f level can depend strongly on the functional from which G₀W₀ starts.", "host's_gap_eV": 1.6, "levels": {"(+2/0)": {"r²SCAN+rVV10's_level_as_percent_of_HSE06's_gap": 55, "G₀W₀'s_level_above_its_valence_band_eV": 0.79, "as_percent_of_its_gap": 49, "steps": [{"from_charge": 2, "to_charge": 1, "G₀W₀'s_level_with_the_atoms_held_eV": 1.26, "r²SCAN+rVV10's_relaxation_energy_eV": 0.13, "change_in_a_larger_supercell_eV": -0.02}, {"from_charge": 0, "to_charge": 1, "G₀W₀'s_level_with_the_atoms_held_eV": -0.01, "r²SCAN+rVV10's_relaxation_energy_eV": 0.51, "change_in_a_larger_supercell_eV": -0.04}]}}}}, "HSE06": {"method": {"name": "HSE06 supercell at one k-point, with the atoms relaxed from where r²SCAN+rVV10 left them after a search in PBEsol, and corrected for its size, with r²SCAN+rVV10's changes of energy in a larger supercell of 96 atoms at four k-points", "program": "Our DFT code, after the semilocal runs in VASP 6.6.1, with our own scripts for the search, the relaxations and the size correction", "known_error": "As it's run here, against 18 measured levels of s and p elements on a site (13 in Si or Ge), this method was 0.08 eV off on average, or 9% of the gap (36% at worst), and mostly too high, where guessing mid-gap is 32% off. That passed our mark. The tests of the method as it's run here weren't blind: the calculation, and our rules for which values count, were refined after results on those cases had been seen, though nothing was fitted to them."}, "values": {"host_band_gap_eV": 1.34, "stable_charges": [2, 0], "transition_levels": [{"charges": "+2/0", "above_valence_band_eV": 0.75, "below_conduction_band_eV": 0.59}]}}, "DD-RSH-CAM": {"method": {"name": "DD-RSH-CAM supercell at one k-point, with the atoms relaxed from where r²SCAN+rVV10 left them after a search in PBEsol, and corrected for its size, with r²SCAN+rVV10's changes of energy in a larger supercell of 96 atoms at four k-points", "program": "Our DFT code, after the semilocal runs in VASP 6.6.1, with our own scripts for the search, the relaxations and the size correction", "known_error": "As it's run here, against 16 measured levels of s and p elements on a site (13 in Si or Ge), this method was 0.10 eV off on average, or 10% of the gap (42% at worst), and mostly too high, where guessing mid-gap is 31% off. That passed our mark. It gave no value for 2 more. The tests of the method as it's run here weren't blind: the calculation, and our rules for which values count, were refined after results on those cases had been seen, though nothing was fitted to them."}, "values": {"host_band_gap_eV": 1.42, "stable_charges": [2, 0], "transition_levels": [{"charges": "+2/0", "above_valence_band_eV": 0.75, "below_conduction_band_eV": 0.67}]}}}, "formation_energy_from_the_elements_in_mid_gap": {"about": "The guest comes from its element at 0 K, and any atom that it replaces returns to its own, so no compound limits their chemical potentials. The Fermi level is in the middle of HSE06's gap, and each method has its own lowest charge there. The elements have r²SCAN's structures and magnetic orders in each method, but for weak moments and moves worth under 0.05 eV, and any change that r²SCAN found in a larger supercell is added in each. Unless it's noted otherwise, the r²SCAN and rev-vdW-DF2 values are VASP's, shifted by our DFT code's difference from it on single points in r²SCAN. The HSE06 value comes from the same code and supercells as its levels, with no dispersion forces. The rev-vdW-DF2 value comes from single points in VASP on r²SCAN's structures and spins, at each charge within 0.5 eV of the lowest in r²SCAN. HSE06's and rev-vdW-DF2's formation energies haven't been checked against measurements. The charge in mid-gap is +2 in r²SCAN+rVV10, +2 in HSE06, 0 in rev-vdW-DF2.", "r²SCAN+rVV10": {"program": "VASP, shifted towards our DFT code", "charge": 2, "energy_eV": 0.76}, "HSE06": {"program": "our DFT code", "charge": 2, "energy_eV": 1.06, "by_charge_with_fermi_level_at_valence_band_top_eV": {"+2": -0.28, "0": 1.21}}, "rev-vdW-DF2": {"program": "VASP, shifted towards our DFT code", "charge": 0}}, "explaining_quantities": {"about": "These are for the first supercell, and the charges that came out stable, except those whose energy is only an estimate. Each functional relaxes from the last one's structure, and stops once it's predicted to gain under 8 meV more (16 in r²SCAN, after its first step), so distances may be a few hundredths of an Å off its own minimum, or still the last one's. One k-point can split bonds that should be equal, by as much as 6% for a soft centre in a narrow gap, and so a splitting of that size doesn't show a real distortion. A guest's move off its site may be false too. Orbitals are Kohn–Sham ones at the supercell's one k-point, which misses the band edges, and count from that functional's own valence-band top with no correction for the cell's charge, so they aren't transition levels. The nearest atoms needn't all be bonded.", "host_band_edges_on_r²SCAN+rVV10's_structure_with_the_mean_potentials_aligned": {"r²SCAN+rVV10": {"valence_band_top_eV": 0.0, "conduction_band_bottom_eV": 1.02}, "HSE06": {"valence_band_top_eV": -0.25, "conduction_band_bottom_eV": 1.08}}, "host_static_permittivity_in_r²SCAN_principal_values": [11.1, 11.1, 11.2], "r²SCAN+rVV10": {"moments_and_shares": "within VASP's atomic spheres", "nearest_atoms_of_the_replaced_atom_Å": {"Al": [2.49, 2.49, 2.49, 2.5]}, "by_charge": {"+2": {"nearest_atoms_Å": {"Al": [2.41, 2.44, 3.32, 3.38]}, "guest_off_its_site_Å": 0.4, "largest_move_of_a_host_atom_Å": 0.62, "the_cell's_moment_μB": 0, "highest_filled_orbital": {"eV": -0.4, "percent_on_the_guest": 0}, "lowest_empty_orbital": {"eV": 1.24, "percent_on_the_guest": 4}}, "0": {"nearest_atoms_Å": {"Al": [2.36, 2.36, 3.15, 3.18]}, "guest_off_its_site_Å": 1.11, "largest_move_of_a_host_atom_Å": 0.65, "the_cell's_moment_μB": 0, "highest_filled_orbital": {"eV": -0.06, "percent_on_the_guest": 5}, "lowest_empty_orbital": {"eV": 1.51, "percent_on_the_guest": 1}}}}, "HSE06": {"moments_and_shares": "Hirshfeld's and Voronoi's, in our DFT code", "nearest_atoms_of_the_replaced_atom_Å": {"Al": [2.5, 2.5, 2.5, 2.5]}, "by_charge": {"+2": {"nearest_atoms_Å": {"Al": [2.42, 2.44, 3.34, 3.38]}, "guest_off_its_site_Å": 0.4, "largest_move_of_a_host_atom_Å": 0.63, "the_cell's_moment_μB": 0, "highest_filled_orbital": {"eV": -0.43, "percent_on_the_guest": 0}, "lowest_empty_orbital": {"eV": 1.62, "percent_on_the_guest": 5}}, "0": {"nearest_atoms_Å": {"Al": [2.36, 2.37, 3.15, 3.17]}, "guest_off_its_site_Å": 1.12, "largest_move_of_a_host_atom_Å": 0.66, "the_cell's_moment_μB": 0, "highest_filled_orbital": {"eV": -0.07, "percent_on_the_guest": 4}, "lowest_empty_orbital": {"eV": 1.84, "percent_on_the_guest": 1}}}}, "DD-RSH-CAM": {"moments_and_shares": "Hirshfeld's and Voronoi's, in our DFT code", "nearest_atoms_of_the_replaced_atom_Å": {"Al": [2.5, 2.5, 2.5, 2.5]}, "by_charge": {"+2": {"nearest_atoms_Å": {"Al": [2.41, 2.43, 3.33, 3.37]}, "largest_move_of_a_host_atom_Å": 0.62, "the_cell's_moment_μB": 0, "highest_filled_orbital": {"eV": -0.43, "percent_on_the_guest": 0}, "lowest_empty_orbital": {"eV": 1.67, "percent_on_the_guest": 5}}, "0": {"nearest_atoms_Å": {"Al": [2.36, 2.36, 3.14, 3.17]}, "guest_off_its_site_Å": 1.11, "largest_move_of_a_host_atom_Å": 0.65, "the_cell's_moment_μB": 0, "highest_filled_orbital": {"eV": -0.08, "percent_on_the_guest": 3}, "lowest_empty_orbital": {"eV": 1.9, "percent_on_the_guest": 1}}}}}, "structure": {"host": {"relaxed_in": "r²SCAN+rVV10", "relaxed_by": "our DFT code", "cell": {"a": 4.179, "c": 5.918}, "sites": [["Al", "2g", 0, 0.5, 0.2691], ["Sb", "1a", 0, 0, 0], ["As", "1c", 0.5, 0.5, 0.5]], "starting_structure": "an ordered model of a disordered alloy, made by putting other elements into a structure from the Materials Project or the Crystallography Open Database and relaxing it with the learned potential PET-OMat"}, "defect_in_r²SCAN+rVV10": {"supercell_vectors_Å": [[-4.179, -8.358, -5.918], [4.179, -8.358, 5.918], [-8.358, 4.179, 5.918]], "the_16_nearest_atoms_from_the_guest_by_charge_Å": {"+2": [["Al", -0.19, -1.94, 1.42], ["Al", 1.99, 0.22, -1.39], ["Al", -2.87, 0.3, -1.65], ["Al", -0.28, 2.9, 1.7], ["As", -0.23, -3.91, -0.02], ["Sb", 1.81, -1.84, -2.95], ["Sb", 1.87, -1.78, 2.98], ["As", 3.95, 0.28, 0.07], ["Sb", -2.34, -1.75, 2.9], ["Sb", 1.78, 2.36, -2.88], ["Sb", -2.34, -1.84, -2.97], ["Sb", 1.87, 2.37, 3.0], ["Sb", -2.34, 2.45, -2.95], ["Sb", -2.44, 2.36, 2.98], ["Al", 1.87, -3.93, -1.37], ["Al", 3.96, -1.84, 1.39]], "0": [["Al", 0.62, 1.69, 1.52], ["Al", -1.7, -0.61, -1.52], ["Al", 1.25, -2.74, 0.92], ["Al", 2.75, -1.26, -0.96], ["Sb", -1.36, 1.44, -3.05], ["Sb", -1.43, 1.36, 3.06], ["As", 0.74, 3.57, 0.01], ["As", -3.56, -0.78, 0.02], ["Al", -3.44, 1.33, 1.34], ["Al", -1.36, 3.45, -1.35], ["Sb", 2.78, 0.99, -2.68], ["Sb", -1.01, -2.78, 2.68], ["Sb", -1.28, -2.78, -2.93], ["Sb", 2.82, 1.27, 2.91], ["Al", 2.84, 3.26, -1.32], ["Al", -3.29, -2.9, 1.33]]}}}, "notes": {"on all the methods": ["Charges from +2 to −2 were calculated, in a supercell of 48 atoms whose images lie 11.1 Å apart. There, at one mean-value k-point, away from Γ, VASP relaxed 64 defect structures with PBEsol, and then, with r²SCAN+rVV10, the best at each charge that the defect held. A relaxation stops, often at its first step in the second functional, once it is predicted to gain under 4 meV more in the first or 8 meV in the second (16 after its first step), and that gain is counted. One that runs out of steps may have up to 50 meV left. The size correction (after Kumagai and Oba) uses a static permittivity of 11.1 to 11.2 by axis. Of the structures in PBEsol, 28 began from random distortions, at charges of +2, +1 and 0. Where PBEsol left other forms near the best there, the lowest few were relaxed in r²SCAN+rVV10 too. Last, eight in PBEsol began from the best structure of a nearby charge. That stage, with its finds carried to nearby charges, lowered the first supercell's own state by 0.07 eV at +2 and 0.10 eV at 0.", "Only the nearest neighbours are listed, so longer bonds may be left out.", "Every value leaves out spin–orbit coupling, which in r²SCAN+rVV10 narrows the host's gap by 0.17 eV (17%).", "The host was relaxed with its symmetry kept. On a coarser k-mesh that both codes took, VASP's gap with the supercell's PAW files differs from our DFT code's in HSE06 by +0.025 eV (+1.9%), and in DD-RSH-CAM by +0.101 eV (+7.2%). The conduction-band bottom is set by our DFT code's gap, so depths below it from VASP's cells would change by as much against VASP's own.", "DD-RSH-CAM's share of exact exchange comes from the electronic permittivity in r²SCAN, and wasn't made self-consistent. Fitted to the screening in the random-phase approximation on r²SCAN's bands, its inverse range is 1.17 Å⁻¹.", "The search can still miss a lower structure. In 91 settled defects of a random sample, twelve further random starting structures at each charge that they held lowered the least energy at some Fermi level by over 0.1 eV in 11, in r²SCAN's first supercell. The median of those falls was 0.4 eV (17% of the gap), and the largest 1.9 eV. Counting unstable charges too, 27 of 424 states fell by over 0.1 eV. This record's values include no such further random structures.", "At a charge of +2 and 0, the stage with random starts replaced the search's earlier state, for a gain of under 0.5 eV. That earlier state didn't go on to any larger supercell or hybrid, where it could be the lower. ", "To scale any error here, 0.1 eV is 7.5% of this crystal's gap in HSE06. The tests and other runs of ours that the methods' notes cite mostly used earlier builds of the programs."], "on r²SCAN+rVV10": ["Aligned by the mean electrostatic potential, HSE06's valence-band top lies 0.25 eV below r²SCAN+rVV10's, and its conduction-band bottom 0.06 eV above r²SCAN+rVV10's, whose gap is 1.02 eV with the supercell's settings. Unless it is said below, a deep level stays put while those edges move, so its depth changes by that edge's shift.", "With r²SCAN+rVV10, VASP also relaxed the states that are stable or nearly so in a larger supercell, of 96 atoms whose images lie 14.5 Å apart, and corrected them likewise. That changed their energies by −0.01 eV at +2, −0.02 eV at +1, 0.00 eV at +1 with the electron trapped and −0.06 eV at 0. In that cell they and the perfect crystal were last relaxed with four k-points in place of one, which by itself changed their energies by up to 0.06 eV, except that a state with a trapped or a widely spread carrier kept one, and takes that change from a state without it. The results include those changes, while the structures and the relaxation that follows a capture are the first cell's. Any other charge takes the change of the nearest one that was repeated without a trapped carrier. Counting from the valence-band top, the first cell alone gave (+2/0) at 0.76 eV.", "The level (+2/0) takes more than one electron at once (negative U), and there the charge +1 lies 0.21 eV higher with its electron self-trapped (and its self-interaction taken out).", "At a charge of +2, it has 2 Al at 2.43 Å, where As had 4 Al at 2.50 Å (of which 2 Al are now 3.32 to 3.38 Å away), and lies 0.4 Å off the site. At a charge of 0, it has 2 Al at 2.36 Å, where As had 4 Al at 2.50 Å (of which 2 Al are now 3.15 to 3.18 Å away), and lies 1.1 Å off the site.", "These energies put the crystal 37 meV per atom above its competing phases of other formulas, so it is taken as level with them, which narrows the chemical potentials' range or fixes them.", "The following capture's numbers are only for information, and aren't settled, since one of its two states is never stable. At a charge of +1 the defect can capture a hole from the valence-band top, which frees 0.94 eV. The atoms then move, by 3.5 amu^½ Å in mass-weighted distance, and give 0.39 eV to phonons, so the emission peaks at 0.55 eV. Of that relaxation, 0.06 eV is the correction for the cell's size, mostly for the ions' polarisation beyond it. The motion and its forces are only those within the cell. By the forces that set off that motion, the phonons' mean energy is 23 meV, and so the Huang–Rhys factor is 17. That makes the band 0.22 eV wide at half its height in the cold, and 0.35 eV at 300 K. The two states' parabolas cross 0.19 eV up, which is the classical barrier to capture without light. Any error in HSE06's gap passes into these energies. This capture is at the level (+2/+1), 0.94 eV above the valence-band top and 0.39 eV below the conduction-band bottom. That isn't among the levels above, since the state at a charge of +1 misses being stable by 0.21 eV where it comes nearest. In that state the electron traps itself. 29% of its orbital is on one Al, with 10% on one Cl, 8% on one As and 7% on one Sb nearby. The Al's bond to As, of 2.41 Å, lengthens by 0.05 Å, and its 2 bonds to Sb, of 2.57 Å, lengthen by 0.06 Å. The Al moves 0.46 Å relative to those neighbours.", "With the Fermi level at the valence-band top, the formation energy is 1.62 eV at a charge of +1. By these runs that charge is never stable.", "Cl₂ is taken as no richer than at 1000 K and 1 bar, and all else is at 0 K.", "At a charge of −1, where it isn't stable, the last carriers may be the band's own, which only so small a cell holds near the defect.", "The chemical potentials rest on energies at 0 K in r²SCAN+rVV10, by our DFT code, of the elements, the host and any competing phases, each relaxed within its symmetry and searched for lower magnetic states in small cells. Those phases were picked from lists of known and predicted crystals by earlier calculations and learned potentials' estimates, so one may have been missed. Unmeasured cells that seem to be only the host with a little of the guest weren't counted."], "on HSE06": ["Our DFT code then relaxed the perfect cell and six of the defect's structures in HSE06, on the same lattice but without dispersion forces. The perfect cell's atoms moved by up to 0.01 Å, which gained 0.01 eV, and the defect's structures were given the same moves beforehand. The valence-band top and the gap of 1.34 eV are HSE06's by our DFT code for the crystal's own cell, whose atoms were relaxed likewise, but on a k-mesh and with its symmetry kept. That widened the gap by 0.01 eV.", "At each structure's end our DFT code searched for a lower electronic state, with the net spin free. The atoms were held in that search, so it can miss a state that is lower only once they have moved. For the states that count it found none more than 0.03 eV lower.", "With r²SCAN+rVV10, VASP also relaxed the states that are stable or nearly so in a larger supercell, of 96 atoms whose images lie 14.5 Å apart, and corrected them likewise. That changed their energies by −0.01 eV at +2, 0.00 eV at +1 and −0.06 eV at 0. In that cell they and the perfect crystal were last relaxed with four k-points in place of one, which by itself changed their energies by up to 0.06 eV, except that a state with a trapped or a widely spread carrier kept one, and takes that change from a state without it. HSE06 wasn't run in that cell, and its energies at those charges are given the same changes. Any other charge takes the change of the nearest one that was repeated without a trapped carrier. Where its own electron is spread and not trapped, that state takes the change of the one without it.", "As the Fermi level rises through the gap, the defect's charge goes from +2 to 0. (+2/0) lies 0.75 eV above the valence-band top and 0.59 eV below the conduction-band bottom. It takes more than one electron at once (negative U), and there the charge +1 lies 0.30 eV higher. No negative state was found to be stable in the gap.", "Counting from the valence-band top, the study from r²SCAN+rVV10's energies, in HSE06's gap of 1.33 eV on r²SCAN's structure, has (+2/0) at 0.73 eV.", "At a charge of +2, it has 2 Al at 2.43 Å, where As had 4 Al at 2.50 Å (of which 2 Al are now 3.34 to 3.38 Å away), and lies 0.4 Å off the site. At a charge of 0, it has 2 Al at 2.36 Å, where As had 4 Al at 2.50 Å (of which 2 Al are now 3.16 Å away), and lies 1.1 Å off the site.", "The defect's own relaxation in HSE06 gained 0.01 eV at +2, 0.01 eV at +1, 0.01 eV at 0, 0.01 eV at −1 and 0.02 eV at −2.", "The following capture's numbers are only for information, and aren't settled, since one of its two states isn't counted as stable. At a charge of +1 the defect can capture an electron from the conduction-band bottom, which frees 0.90 eV. Its luminescence isn't settled, since in one parabola the forces would account for under half of the relaxation within the cell (as where a bond forms or breaks, or more rarely where one k-point sets the two states' unlike orientations apart in energy), so these numbers are only for information. The atoms then move, by 11.0 amu^½ Å in mass-weighted distance, and give 0.95 eV to phonons, which is more than that, so it gives off no light. Of that relaxation, 0.02 eV is the correction for the cell's size, mostly for the ions' polarisation beyond it. The motion and its forces are only those within the cell. By the forces that set off that motion, the phonons' mean energy is 6 meV, and so the Huang–Rhys factor is 162. The two states' parabolas cross 0.00 eV up, which is the classical barrier to capture without light. Any error in HSE06's gap passes into these energies. The two charges' structures weren't found in matching places and orientations, and copies that are alike in the crystal can differ in energy in this supercell at its one k-point. So the final state was relaxed again from its copy nearest the initial structure, and ended 0.09 eV higher. The relaxation above is to the state as first found, and is unsure by at least that difference, which is 10% of it. This capture is at the level (+1/0), 0.45 eV above the valence-band top and 0.90 eV below the conduction-band bottom. That isn't among the levels above, since the state at a charge of +1 misses being stable by 0.30 eV where it comes nearest. In that state, with one unpaired electron and 36% of the atoms' spin on one Al, it has 2 Al at 2.39 to 2.44 Å, where As had 4 Al at 2.50 Å (of which 2 Al are now 3.16 to 3.23 Å away), and lies 0.6 Å off the site."], "on DD-RSH-CAM": ["Our DFT code then relaxed the perfect cell and six of the defect's structures in DD-RSH-CAM, on the same lattice but without dispersion forces. The perfect cell's atoms moved by up to 0.01 Å, which gained 0.00 eV, and the defect's structures were given the same moves beforehand. The valence-band top and the gap of 1.42 eV are DD-RSH-CAM's by our DFT code for the crystal's own cell, whose atoms were relaxed likewise, but on a k-mesh and with its symmetry kept. That widened the gap by 0.01 eV. DD-RSH-CAM's share of exact exchange falls from 100% at short range to 11% at long range, which is the inverse of the crystal's electronic permittivity, and is half way between at 0.4 Å.", "At each structure's end our DFT code searched for a lower electronic state, with the net spin free. The atoms were held in that search, so it can miss a state that is lower only once they have moved. For the states that count it found none more than 0.03 eV lower.", "With r²SCAN+rVV10, VASP also relaxed the states that are stable or nearly so in a larger supercell, of 96 atoms whose images lie 14.5 Å apart, and corrected them likewise. That changed their energies by −0.01 eV at +2, 0.00 eV at +1 and −0.06 eV at 0. In that cell they and the perfect crystal were last relaxed with four k-points in place of one, which by itself changed their energies by up to 0.06 eV, except that a state with a trapped or a widely spread carrier kept one, and takes that change from a state without it. DD-RSH-CAM wasn't run in that cell, and its energies at those charges are given the same changes. Any other charge takes the change of the nearest one that was repeated without a trapped carrier. Where its own electron is spread and not trapped, that state takes the change of the one without it.", "As the Fermi level rises through the gap, the defect's charge goes from +2 to 0. (+2/0) lies 0.75 eV above the valence-band top and 0.67 eV below the conduction-band bottom. It takes more than one electron at once (negative U), and there the charge +1 lies 0.30 eV higher. No negative state was found to be stable in the gap.", "Counting from the valence-band top, the study from r²SCAN+rVV10's energies, in HSE06's gap of 1.3 eV, has (+2/0) at 0.73 eV. That puts (+2/0) 0.60 eV below HSE06's conduction-band bottom.", "At a charge of +2, it has 2 Al at 2.42 Å, where As had 4 Al at 2.50 Å (of which 2 Al are now 3.33 to 3.37 Å away), and lies 0.4 Å off the site. At a charge of 0, it has 2 Al at 2.36 Å, where As had 4 Al at 2.50 Å (of which 2 Al are now 3.16 Å away), and lies 1.1 Å off the site.", "At a charge of −2 it can rearrange, but the best such structure that was found misses being stable by 0.78 eV where it comes nearest: it has 2 Al at 2.17 to 2.69 Å, where As had 4 Al at 2.50 Å (of which 2 Al are now 2.89 to 3.06 Å away), and lies 1.3 Å off the site, and one Al atom has moved 1.1 Å towards the defect's site.", "The defect's own relaxation in DD-RSH-CAM gained 0.01 eV at +2, 0.03 eV at +1, 0.01 eV at 0, 0.01 eV at −1 and 0.02 eV at −2.", "The following capture's numbers are only for information, and aren't settled, since one of its two states isn't counted as stable. At a charge of +1 the defect can capture an electron from the conduction-band bottom, which frees 0.97 eV. Its luminescence isn't settled, since in one parabola the forces would account for under half of the relaxation within the cell (as where a bond forms or breaks, or more rarely where one k-point sets the two states' unlike orientations apart in energy), so these numbers are only for information. The atoms then move, by 11.2 amu^½ Å in mass-weighted distance, and give 0.91 eV to phonons, so the emission peaks at 0.06 eV. Of that relaxation, 0.02 eV is the correction for the cell's size, mostly for the ions' polarisation beyond it. The motion and its forces are only those within the cell. By the forces that set off that motion, the phonons' mean energy is 6 meV, and so the Huang–Rhys factor is 166. That makes the band 0.17 eV wide at half its height in the cold, and 0.51 eV at 300 K. The two states' parabolas cross 0.00 eV up, which is the classical barrier to capture without light. Any error in DD-RSH-CAM's gap passes into these energies. The two charges' structures weren't found in matching places and orientations, and copies that are alike in the crystal can differ in energy in this supercell at its one k-point. So the final state was relaxed again from its copy nearest the initial structure, and ended 0.09 eV higher. The relaxation above is to the state as first found, and is unsure by at least that difference, which is 10% of it. This capture is at the level (+1/0), 0.45 eV above the valence-band top and 0.97 eV below the conduction-band bottom. That isn't among the levels above, since the state at a charge of +1 misses being stable by 0.30 eV where it comes nearest. In that state, with one unpaired electron and 33% of the atoms' spin on one Al, it has 2 Al at 2.40 to 2.50 Å, where As had 4 Al at 2.50 Å (of which 2 Al are now 3.01 to 3.16 Å away), and lies 0.5 Å off the site."]}, "run_times": ["HSE06 single point, with a search for lower states, in our DFT code, 2 runs (48 atoms): 70 to 538 s each on 8 vCPUs (AMD EPYC, Intel Xeon).", "HSE06 relaxation, with a search for lower states, in our DFT code, 8 runs (48 atoms): 164 to 798 s each on 8 vCPUs (AMD EPYC, Intel Xeon).", "HSE06 band edges of the host in our DFT code, 2 runs (4 atoms): 13 s each on 16 vCPUs (Intel Xeon).", "HSE06 relaxation of the host's own cell in our DFT code (4 atoms): 9 s on 8 vCPUs (AMD EPYC).", "DD-RSH-CAM single point, with a search for lower states, in our DFT code, 2 runs (48 atoms): 128 to 689 s each on 8 vCPUs (AMD EPYC, Intel Xeon).", "DD-RSH-CAM relaxation, with a search for lower states, in our DFT code, 8 runs (48 atoms): 289 to 666 s each on 8 vCPUs (AMD EPYC, Intel Xeon).", "DD-RSH-CAM band edges of the host in our DFT code, 2 runs (4 atoms): 14 to 16 s each on 16 vCPUs (Intel Xeon).", "DD-RSH-CAM relaxation of the host's own cell in our DFT code (4 atoms): 16 s on 8 vCPUs (Intel Xeon).", "HSE06 single point of a reference in our DFT code, 2 runs (2 atoms): 5 to 54 s each on 8 vCPUs (AMD EPYC).", "r²SCAN+rVV10 single point, with a search for lower states, in our DFT code, 3 runs (48 atoms): 30 to 84 s each on 8 vCPUs (AMD EPYC, Intel Xeon).", "r²SCAN+rVV10 single point of a reference in our DFT code, 2 runs (2 atoms): 3 to 8 s each on 8 vCPUs (AMD EPYC, Intel Xeon).", "G₀W₀ of the host in our DFT code (4 atoms): 9 s on 16 vCPUs (AMD EPYC).", "G₀W₀ of a doped supercell in our DFT code, 2 runs (48 atoms): 45 s each on 16 vCPUs (AMD EPYC)."]}